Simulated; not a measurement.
{"formula": "Bi2Mo3O12", "space_group": "P2_1/c", "property": "point defect", "of": {"defect": "interstitial Bi"}, "method": {"name": "HSE06 supercell at one k-point, with the atoms held where r²SCAN left them after a search in PBEsol, and corrected for its size", "program": "VASP 6.6.1, with our DFT code for the band gap and the permittivities, and pydefect 0.10.1 for the correction", "known_error": "This sort of defect wasn't checked systematically, but donors' levels deeper than 0.1 eV were 0.3 eV from measured ones on average, and anion vacancies' 0.5 eV."}, "notes": ["Charges from +3 to +1 were calculated, in a supercell of 136 atoms whose images lie 12.0 Å apart. There, at one mean-value k-point, away from Γ, VASP relaxed twelve defect structures with PBEsol, and then, with r²SCAN, the best at each charge that the defect held. A relaxation stops, often at its first step in the second functional, once it is predicted to gain under 4 meV more in the first or 8 meV in the second, and that gain is counted. One that runs out of steps may have up to 50 meV left. The size correction (after Kumagai and Oba) uses a static permittivity of 18 to 37 by axis.", "The search stops at a charge of +3, though the defect has more electrons to lose. So a level may be missing where the Fermi level is low.", "Each charge's spin was chosen in PBEsol, at a k-point that splits degenerate levels, so a higher one may be the true one. Only its likeliest places were calculated, so a lower one may have been missed. Only the nearest neighbours are listed, so longer bonds may be left out.", "In such a compound of Bi and Mo, HSE06's gap may be too wide as well as too narrow, and the levels' depths err with it.", "The remaining notes are on the crystal's structure and ground state.", "With spin–orbit coupling a gap in r²SCAN is usually too narrow, so it needn't be nearer the real one than the gap without."], "caution": "Some of these results are doubtful; see the notes after them.", "structure": {"cell": {"a": 7.709, "b": 11.463, "c": 11.951, "beta": 114.61}, "sites": [["Bi", "4e", 0.09, 0.1294, 0.4181], ["Bi", "4e", 0.2634, 0.6329, 0.7562], ["Mo", "4e", 0.0435, 0.6139, 0.4191], ["Mo", "4e", 0.2601, 0.1321, 0.8006], ["Mo", "4e", 0.4241, 0.6501, 0.1073], ["O", "4e", 0.0444, 0.2087, 0.8007], ["O", "4e", 0.0606, 0.0542, 0.2394], ["O", "4e", 0.1276, 0.2108, 0.0783], ["O", "4e", 0.1345, 0.5493, 0.5777], ["O", "4e", 0.1564, 0.0584, 0.6603], ["O", "4e", 0.2219, 0.6962, 0.1489], ["O", "4e", 0.2319, 0.7043, 0.4328], ["O", "4e", 0.2962, 0.5606, 0.9791], ["O", "4e", 0.3035, 0.0289, 0.9111], ["O", "4e", 0.3754, 0.2069, 0.4284], ["O", "4e", 0.4568, 0.0503, 0.2799], ["O", "4e", 0.4881, 0.185, 0.7973]], "relaxed_in": "r²SCAN", "starting_structure": "a calculated one from the Materials Project"}, "values": {"host_band_gap_eV": 3.68, "stable_charges": null, "transition_levels": [{"charges": "+3/+2", "above_valence_band_eV": 2.67, "below_conduction_band_eV": 1.01}, {"charges": "+2/+1", "above_valence_band_eV": null, "below_conduction_band_eV": null}, {"charges": "+1/0", "above_valence_band_eV": null, "below_conduction_band_eV": null}]}, "ground_state": {"method": "r²SCAN", "program": "our DFT code", "energy_above_hull_meV_per_atom": 0, "magnetic_order": "none"}, "notes_on_the_results": {"notes": ["VASP then ran HSE06 on three of the defect's structures and on the perfect cell, with the atoms held. Those are the states that were stable in r²SCAN or might become so, and the hybrid hasn't tested any other charge. The valence-band top is the perfect cell's highest level, moved by r²SCAN's step from its k-point to the true top, and the gap of 3.7 eV is HSE06's by our DFT code. These values leave out spin–orbit coupling, which narrows the ground state's gap by 0.17 eV.", "As the Fermi level rises through the gap, the defect's charge seems to go from +3 to +2, then +1, then 0. (+3/+2) lies 2.67 eV above the valence-band top and 1.01 eV below the conduction-band bottom. (+2/+1) isn't settled: at a charge of +1, a further electron may well be held like the one before it, but this method can't show by how much. (+1/0) isn't settled: at a charge of +1, a further electron may well be held like the one before it, but this method can't show by how much. It isn't known whether the defect can turn negative.", "Counting from the valence-band top, the study from r²SCAN's energies, in the same gap, has (+3/+2) at 2.70 eV; (+2/+1) at 3.32 eV; (+1/0) not settled.", "At a charge of +3, it has 7 O at 2.26 to 2.66 Å. At a charge of +2, with one unpaired electron and 81% of the atoms' spin on one Mo, it has 7 O at 2.20 to 2.67 Å.", "At a charge of +2, HSE06 leaves a force of 1.0 eV/Å, net of any in the perfect cell, on an atom, so that state might gain up to some tenths of an eV by relaxing.", "These further numbers aren't settled. By HSE06's own states, at +3, +2 and +1, (+2/+1) lies 0.19 eV inside the conduction band.", "Another form of this crystal is 1 meV per atom lower, so this one may be unstable to a distortion that this supercell can't hold.", "The remaining notes are on the crystal's structure and ground state.", "The ground state's band edges weren't searched for again with spin–orbit coupling, so its gap with that may be too wide.", "Without spin–orbit coupling, a wide gap in r²SCAN of an oxide of Bi is typically within about 10% of the measured edge of absorption."]}, "run_times": {"this_property": ["Our DFT code, r²SCAN single point (68 atoms, 12 k-points): 19 s on 16 vCPUs (AMD EPYC).", "Our DFT code, HSE06 single point with band energies (68 atoms, 6 k-points, bands at 3 k-points): 7.0 min on 32 vCPUs (AMD EPYC).", "Our DFT code, r²SCAN single point with band energies (68 atoms, 24 k-points, bands at 4 k-points): 31 s on 16 vCPUs (AMD EPYC).", "Our DFT code, r²SCAN DFPT Γ-point phonons, permittivity and Born charges with their ground state (68 atoms, 20 k-points, further k-points of its own for the field's response): 13 min on 16 vCPUs (AMD EPYC).", "pydefect, finite-size charge corrections, 20 runs: 2 to 4 s each on 4 vCPUs, summing to 57 s.", "Its runs, timed or not, include those on the perfect crystal, and the semilocal search for the defect's structures."]}}